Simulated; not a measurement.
{"formula": "Y12Ni6Sn", "space_group": "Im-3", "property": "phonon-limited electrical resistivity", "method": {"name": "An attempt at harmonic phonons and their coupling to each spin's electrons by linear response in PBEsol, without spin–orbit coupling", "program": "dft", "known_error": "It leaves out magnons and disorder of the spins, and in our tests it gave 0.24 to 0.79 times the measured resistivities of seven magnets that are ordered at 300 K, and Fe's current a polarisation of 21%, against 77% measured in a film (arXiv:2412.20531)."}, "notes": ["It's in PBEsol since we don't run r²SCAN's linear response on magnets."], "caution": "The crystal's structure or ground state is in some doubt; see the notes after the results.", "structure": {"cell": {"a": 9.735}, "sites": [["Y", "24g", 0, 0.189, 0.3045], ["Ni", "12e", 0.1203, 0, 0.5], ["Sn", "2a", 0, 0, 0]], "relaxed_in": "r²SCAN", "starting_structure": "a calculated one from the Materials Cloud three-dimensional crystals database, as copied in the data set Massive Atomic Diversity"}, "values": {"resistivity_300K_microohm_cm": null}, "ground_state": {"method": "r²SCAN", "program": "dft", "energy_above_hull_meV_per_atom": 0, "magnetic_order": "ferromagnetic", "kind_of_order_is_decided_in_this_method": false}, "notes_on_the_results": {"notes": ["No value is given. PBEsol loses its moments, so the response would be of another state than the ground state's. Either state may be the real one.", "The remaining notes are on the crystal's structure and ground state.", "The magnetic order is undecided, since a rougher run with opposed spins, which are slight within the atomic spheres, ended near or below parallel spins and wasn't followed up. DFT often gives a metal weak moments that the real one lacks, so this one's may not be real."]}, "run_times": {"this_property": ["PBEsol single point, 2 runs (19 atoms): 17 s (3×3×3 k-mesh, spin-polarised) and 25 s (6×6×6 k-mesh) on 4 vCPUs (Intel Xeon).", "PBEsol single point (19 atoms, 6×6×6 k-mesh, spin-polarised): 7 s on 16 vCPUs (AMD EPYC).", "PBEsol relaxation (19 atoms, 5×5×5 k-mesh, 5 steps): 11 s on 16 vCPUs (Intel Xeon).", "Together these used 7.6 vCPU-minutes."]}}